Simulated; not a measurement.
{"material": "In(101) on TaC(110) (rock salt structure)", "family": "metal films on conducting carbides and nitrides", "design": {"metal": "In(101)", "substrate": "TaC(110)"}, "interface": "In(101) on TaC(110) (rock salt structure)", "metal_structure": "body-centred tetragonal", "model": "A clean film on a clean face, at 0 K. It is strained to a common cell with at least six of its atoms to a layer, and never to a smaller one or a multiple of that, even where the two lattices match, so it usually meets the face at many different sites. The work of adhesion is the work to part them, or twice the metal's surface energy if that is less. The contact angle follows from it by the Young–Dupré equation.", "method": "r²SCAN+rVV10 with PAW at 450 eV, in the DFT code. The learned potential PET-MAD searched for the face's reconstruction and the film's placing, and DFT relaxed the lowest that it found, with the ceramic's lower half held and the film's outer layers rigid. There is no dipole correction. Each material's crystal and surface energy, and an insulator's band edges, were calculated once beforehand, and aren't among this design's timed runs.", "check_against_measurements": {"summary": "The work of adhesion was compared with published wetting, mostly read at second hand (Samsonov 1980, Xiao 1996, Nicholas 1998, Frage 2002, and others). Nearly all is of liquid drops, whose works were divided by 0.78, the median ratio of the liquids' measured tensions to the calculated surface energies. Only six pairs on these crystals were scored, too few for a verdict. Changes between Ag, Cu, Co and Ni on TiN were 0.89 J/m² off, against 1.68 for predicting none. The one change of substrate was 2.7 J/m² off, against a single doubtful angle for Co on ZrN, so the least change is supported only for a change of metal. On TiN and TiC, Ag, Cu, Co and Sn came out 0.5 to 1.2 J/m² too high. Pairs that reacted in the laboratory or were disputed were left out, though some are allowed here, such as Co on TiC. The angle was not scored, and the height is unchecked. Those six are all on the rock salt structure. Two that were found later, Cu on Mo₂C and Ag on Ti₂SnC, were missed by 0.1 and 0.2 J/m². The second was calculated to wet fully, so its value is just twice silver's surface energy. The other structures are unchecked, as are films of Sb, Bi and compounds.", "properties": {"work of adhesion": {"bar": "missed, with an error in a change of 1.30 J/m² where at most 0.45 was allowed, on 4 independent changes where 8 were needed", "least_change_taken_as_resolved": "1.5 J/m²"}}}, "known_limit": "The work to part is the strained film's, while the metal's surface energy is the unstrained one. The contact angle, the cap on the work of adhesion and any interface energy therefore mix the two, and may be biased where the strain changes the film's area by over 5%, as it does in this cell. The size of that bias wasn't calculated.", "caution": "Some of these results are doubtful; see the notes after them.", "work_of_adhesion_J_per_m2": 1.03, "work_to_part_J_per_m2": 2.5, "work_to_part_before_sides_relax_J_per_m2": 2.72, "work_to_part_by_PET_MAD_J_per_m2": 2.13, "given_back_as_sides_relax_J_per_m2": {"film": 0.14, "ceramic": 0.09}, "contact_angle_degrees": 0, "metal_surface_energy_J_per_m2": 0.52, "ceramic_surface_energy_mean_of_both_faces_J_per_m2": 3.75, "first_layer_above_highest_ceramic_atom_angstrom": 2.25, "first_layer_to_nearest_ceramic_atom": {"In–C": {"least_angstrom": 2.26, "mean_angstrom": 2.88, "film_atoms": 11, "film_atoms_near_the_least": 5, "near_means_within_angstrom": 0.35}, "In–Ta": {"least_angstrom": 2.93, "mean_angstrom": 3.02, "film_atoms": 11, "film_atoms_near_the_least": 11, "near_means_within_angstrom": 0.35}}, "in_the_top_angstrom_of_a_cell_of_the_bare_face": "1 C and 1 Ta", "area_angstrom2": 98.2, "film_principal_strains": [-0.023, -0.038], "angle_as_laid_between_film_shortest_in_plane_bond_and_face_shortest_repeat_degrees": 23.0, "k_mesh": [5, 2, 1], "structure_relaxed_by_PET_MAD": {"cell_angstrom": [[3.15, 4.454, 0.0], [-15.748, 8.909, 0.0], [0.0, 0.0, 29.684]], "elements": ["C", "C", "C", "C", "C", "C", "C", "Ta", "Ta", "Ta", "Ta", "Ta", "Ta", "Ta", "C", "C", "C", "C", "C", "C", "C", "Ta", "Ta", "Ta", "Ta", "Ta", "Ta", "Ta", "C", "C", "C", "C", "C", "C", "C", "Ta", "Ta", "Ta", "Ta", "Ta", "Ta", "Ta", "C", "C", "C", "C", "C", "C", "C", "Ta", "Ta", "Ta", "Ta", "Ta", "Ta", "Ta", "C", "C", "C", "C", "C", "C", "C", "Ta", "Ta", "Ta", "Ta", "Ta", "Ta", "Ta", "C", "C", "C", "C", "C", "C", "C", "Ta", "Ta", "Ta", "Ta", "Ta", "Ta", "Ta", "In", "In", "In", "In", "In", "In", "In", "In", "In", "In", "In", "In", "In", "In", "In", "In", "In", "In", "In", "In", "In", "In", "In", "In", "In", "In", "In", "In", "In", "In", "In", "In", "In", "In", "In", "In", "In", "In", "In", "In", "In", "In", "In", "In"], "positions_angstrom": [[-12.598, 11.137, 5.5], [-9.448, 11.137, 5.5], [-6.299, 6.683, 5.5], [-9.448, 6.683, 5.5], [-3.149, 6.683, 5.5], [0.0, 2.229, 5.5], [-3.149, 2.229, 5.5], [-12.598, 8.911, 5.688], [-9.448, 8.911, 5.688], [-6.299, 4.456, 5.688], [-6.299, 8.911, 5.688], [-3.149, 4.456, 5.688], [0.0, 0.002, 5.688], [0.0, 4.456, 5.688], [-11.023, 8.91, 7.068], [-7.874, 8.91, 7.068], [-4.724, 4.456, 7.068], [-7.874, 4.456, 7.068], [-1.574, 4.456, 7.068], [-14.173, 8.91, 7.068], [1.575, 4.456, 7.068], [-11.023, 11.138, 6.974], [-11.023, 6.683, 6.974], [-4.724, 6.683, 6.974], [-7.874, 6.683, 6.974], [-1.574, 6.683, 6.974], [1.575, 2.229, 6.974], [-1.574, 2.229, 6.974], [-12.599, 11.136, 8.652], [-9.449, 11.136, 8.652], [-6.299, 6.681, 8.652], [-9.449, 6.681, 8.652], [-3.15, 6.681, 8.652], [0.0, 2.227, 8.652], [-3.15, 2.227, 8.652], [-12.599, 8.908, 8.652], [-9.449, 8.908, 8.652], [-6.299, 4.454, 8.652], [-6.299, 8.908, 8.652], [-3.15, 4.454, 8.652], [0.0, 0.0, 8.652], [0.0, 4.454, 8.652], [-11.01, 8.91, 10.215], [-7.874, 8.908, 10.226], [-4.728, 4.45, 10.219], [-7.889, 4.452, 10.216], [-1.582, 4.45, 10.228], [-14.172, 8.913, 10.219], [1.579, 4.458, 10.229], [-11.013, 11.14, 10.231], [-11.022, 6.681, 10.225], [-4.734, 6.677, 10.23], [-7.873, 6.68, 10.225], [-1.574, 6.672, 10.23], [1.576, 2.235, 10.23], [-1.573, 2.227, 10.237], [-12.584, 11.145, 11.821], [-9.428, 11.14, 11.821], [-6.322, 6.677, 11.822], [-9.448, 6.682, 11.82], [-3.168, 6.669, 11.818], [0.005, 2.229, 11.868], [-3.158, 2.22, 11.865], [-12.581, 8.921, 11.786], [-9.443, 8.908, 11.846], [-6.321, 4.445, 11.789], [-6.305, 8.91, 11.852], [-3.186, 4.438, 11.891], [0.027, 0.01, 11.891], [-0.004, 4.452, 11.844], [-11.005, 8.911, 13.405], [-7.873, 8.906, 13.409], [-4.741, 4.433, 13.378], [-7.896, 4.446, 13.407], [-1.582, 4.446, 13.363], [-14.162, 8.925, 13.376], [1.576, 4.454, 13.368], [-10.999, 11.143, 13.259], [-11.012, 6.7, 13.272], [-4.751, 6.677, 13.257], [-7.888, 6.672, 13.275], [-1.627, 6.672, 13.274], [1.619, 2.241, 13.277], [-1.58, 2.224, 13.306], [-12.184, 11.397, 15.942], [-14.314, 13.464, 15.635], [-16.207, 16.026, 15.926], [-18.864, 18.213, 15.15], [-22.06, 20.038, 15.906], [-25.243, 21.902, 15.141], [-12.129, 15.153, 15.942], [-14.013, 17.723, 15.626], [-19.297, 15.336, 15.924], [-22.109, 17.145, 15.318], [-25.128, 18.48, 15.286], [-14.293, 13.71, 18.816], [-16.927, 15.844, 18.79], [-19.424, 17.893, 18.177], [-22.029, 19.825, 18.825], [-24.59, 21.79, 18.128], [-11.36, 14.83, 18.772], [-13.994, 16.957, 18.719], [-16.637, 19.064, 18.759], [-19.142, 21.126, 18.475], [-24.895, 18.569, 18.43], [-27.375, 20.541, 18.809], [-13.516, 11.864, 21.485], [-16.093, 13.889, 21.485], [-18.67, 15.914, 21.485], [-21.247, 17.938, 21.485], [-23.824, 19.963, 21.485], [-26.4, 21.988, 21.485], [-13.229, 15.104, 21.485], [-15.806, 17.128, 21.485], [-18.383, 19.153, 21.485], [-20.96, 21.178, 21.485], [-23.537, 23.202, 21.485], [-12.54, 13.52, 24.184], [-15.117, 15.544, 24.184], [-17.694, 17.569, 24.184], [-20.271, 19.594, 24.184], [-22.848, 21.618, 24.184], [-25.425, 23.643, 24.184], [-12.254, 16.759, 24.184], [-17.98, 14.329, 24.184], [-20.557, 16.354, 24.184], [-23.134, 18.379, 24.184], [-25.711, 20.403, 24.184]]}, "structure_relaxed_by_DFT": {"cell_angstrom": [[3.15, 4.454, 0.0], [-15.748, 8.909, 0.0], [0.0, 0.0, 29.684]], "elements": ["C", "C", "C", "C", "C", "C", "C", "Ta", "Ta", "Ta", "Ta", "Ta", "Ta", "Ta", "C", "C", "C", "C", "C", "C", "C", "Ta", "Ta", "Ta", "Ta", "Ta", "Ta", "Ta", "C", "C", "C", "C", "C", "C", "C", "Ta", "Ta", "Ta", "Ta", "Ta", "Ta", "Ta", "C", "C", "C", "C", "C", "C", "C", "Ta", "Ta", "Ta", "Ta", "Ta", "Ta", "Ta", "C", "C", "C", "C", "C", "C", "C", "Ta", "Ta", "Ta", "Ta", "Ta", "Ta", "Ta", "C", "C", "C", "C", "C", "C", "C", "Ta", "Ta", "Ta", "Ta", "Ta", "Ta", "Ta", "In", "In", "In", "In", "In", "In", "In", "In", "In", "In", "In", "In", "In", "In", "In", "In", "In", "In", "In", "In", "In", "In", "In", "In", "In", "In", "In", "In", "In", "In", "In", "In", "In", "In", "In", "In", "In", "In", "In", "In", "In", "In", "In", "In"], "positions_angstrom": [[-12.598, 11.137, 5.5], [-9.448, 11.137, 5.5], [-6.299, 6.683, 5.5], [-9.448, 6.683, 5.5], [-3.149, 6.683, 5.5], [0.0, 2.229, 5.5], [-3.149, 2.229, 5.5], [-12.598, 8.911, 5.688], [-9.448, 8.911, 5.688], [-6.299, 4.456, 5.688], [-6.299, 8.911, 5.688], [-3.149, 4.456, 5.688], [0.0, 0.002, 5.688], [0.0, 4.456, 5.688], [-11.023, 8.91, 7.068], [-7.874, 8.91, 7.068], [-4.724, 4.456, 7.068], [-7.874, 4.456, 7.068], [-1.574, 4.456, 7.068], [-14.173, 8.91, 7.068], [1.575, 4.456, 7.068], [-11.023, 11.138, 6.974], [-11.023, 6.683, 6.974], [-4.724, 6.683, 6.974], [-7.874, 6.683, 6.974], [-1.574, 6.683, 6.974], [1.575, 2.229, 6.974], [-1.574, 2.229, 6.974], [-12.599, 11.136, 8.652], [-9.449, 11.136, 8.652], [-6.299, 6.681, 8.652], [-9.449, 6.681, 8.652], [-3.15, 6.681, 8.652], [0.0, 2.227, 8.652], [-3.15, 2.227, 8.652], [-12.599, 8.908, 8.652], [-9.449, 8.908, 8.652], [-6.299, 4.454, 8.652], [-6.299, 8.908, 8.652], [-3.15, 4.454, 8.652], [0.0, 0.0, 8.652], [0.0, 4.454, 8.652], [-11.017, 8.911, 10.218], [-7.874, 8.909, 10.225], [-4.727, 4.451, 10.22], [-7.88, 4.452, 10.218], [-1.582, 4.448, 10.226], [-14.17, 8.91, 10.22], [1.582, 4.457, 10.226], [-11.02, 11.141, 10.257], [-11.014, 6.68, 10.262], [-4.727, 6.677, 10.256], [-7.883, 6.684, 10.262], [-1.571, 6.672, 10.266], [1.573, 2.233, 10.265], [-1.575, 2.226, 10.273], [-12.59, 11.138, 11.819], [-9.439, 11.136, 11.814], [-6.309, 6.677, 11.813], [-9.449, 6.679, 11.817], [-3.157, 6.674, 11.818], [0.007, 2.226, 11.847], [-3.155, 2.222, 11.846], [-12.593, 8.924, 11.826], [-9.442, 8.888, 11.866], [-6.304, 4.434, 11.822], [-6.305, 8.924, 11.871], [-3.174, 4.45, 11.891], [0.028, -0.0, 11.89], [-0.0, 4.451, 11.848], [-11.009, 8.91, 13.393], [-7.873, 8.904, 13.378], [-4.736, 4.436, 13.36], [-7.889, 4.446, 13.392], [-1.568, 4.445, 13.344], [-14.161, 8.921, 13.359], [1.57, 4.454, 13.342], [-11.01, 11.122, 13.256], [-11.016, 6.693, 13.259], [-4.735, 6.685, 13.254], [-7.88, 6.666, 13.258], [-1.603, 6.668, 13.272], [1.605, 2.238, 13.272], [-1.575, 2.222, 13.285], [-12.161, 11.458, 15.94], [-14.318, 13.501, 15.597], [-16.288, 16.035, 15.968], [-18.893, 18.147, 15.161], [-22.042, 20.005, 15.868], [-25.206, 21.903, 15.172], [-12.028, 15.081, 15.97], [-14.018, 17.637, 15.599], [-19.333, 15.211, 15.93], [-22.161, 17.007, 15.43], [-25.07, 18.561, 15.399], [-14.29, 13.779, 18.703], [-16.929, 15.845, 18.797], [-19.421, 17.924, 18.176], [-21.981, 19.888, 18.781], [-24.53, 21.855, 18.173], [-11.348, 14.926, 18.79], [-13.982, 16.997, 18.686], [-16.634, 19.067, 18.777], [-19.114, 21.163, 18.561], [-24.844, 18.643, 18.535], [-27.347, 20.622, 18.795], [-13.53, 11.908, 21.468], [-16.107, 13.933, 21.468], [-18.684, 15.957, 21.468], [-21.261, 17.982, 21.468], [-23.838, 20.007, 21.468], [-26.415, 22.031, 21.468], [-13.244, 15.148, 21.468], [-15.82, 17.172, 21.468], [-18.398, 19.197, 21.468], [-20.974, 21.222, 21.468], [-23.551, 23.246, 21.468], [-12.554, 13.563, 24.168], [-15.131, 15.588, 24.168], [-17.708, 17.613, 24.168], [-20.285, 19.637, 24.168], [-22.862, 21.662, 24.168], [-25.439, 23.687, 24.168], [-12.268, 16.803, 24.168], [-17.994, 14.373, 24.168], [-20.571, 16.398, 24.168], [-23.148, 18.422, 24.168], [-25.725, 20.447, 24.168]]}, "work_of_adhesion_is_capped": "The calculated work to part is larger than the metal's own work of cohesion, so the work of adhesion is the latter. The work to part is the interface's, and a margin of under about 0.1 J/m² doesn't settle which would break first.", "notes_on_the_results": {"warnings": ["The first layer's atoms have moved sideways against one another by 0.5 Å in rms, so that layer has turned or rearranged under the rest of the film, and the results are for that structure. In PET-MAD this placing takes 2.13 J/m² to part, against a median of 2.12 for all 16."]}, "run_times": ["search of a film's placings with PET-MAD (128 atoms): 148 s on 16 vCPUs (AMD EPYC).", "r²SCAN+rVV10 relaxation of a slab, 5 runs (44 to 128 atoms): 79 to 485 s each on 16 vCPUs (AMD EPYC)."]}